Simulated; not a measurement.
{"formula": "Dy2Ni3Si5", "space_group": "Ibam", "property": "Bader charges", "method": {"name": "r²SCAN, with Bader's analysis of the density", "program": "our DFT code", "known_error": "In our tests on ten compounds of lanthanides with 4f in the core, our DFT code's charge on the lanthanide was 0.03 to 0.08 e higher than VASP's, and no other element's differed by more."}, "notes": ["Sites are numbered by element in the order of the structure's list, and are given only where an element's atoms differ by 0.05 e or more.", "A Bader charge is not an oxidation state: in a salt it's usually smaller, and in an alloy it also counts how the atoms share the space.", "Our own script averages the atoms' charges, and gives any maximum of the density on a bond between two like atoms of a non-metal or metalloid to those atoms.", "Electrons between the atoms, as in an electride, count as an atom's unless the density has a maximum there.", "The remaining notes are on the crystal's structure and ground state.", "Dy is calculated as trivalent, with its 4f electrons held in the core, so their moment and levels are left out. Its PAW file is pslibrary's, regenerated with an added f projector that was set by agreement with VASP."], "structure": {"cell": {"a": 9.528, "b": 11.047, "c": 5.62}, "sites": [["Dy", "8j", 0.2366, 0.3691, 0], ["Ni", "4a", 0, 0, 0.25], ["Ni", "8j", 0.1132, 0.6337, 0], ["Si", "4b", 0.5, 0, 0.25], ["Si", "8g", 0, 0.2353, 0.25], ["Si", "8j", 0.1509, 0.1077, 0]], "relaxed_in": "r²SCAN", "starting_structure": "a calculated one from the Materials Project"}, "values": {"mean_charges_e": {"Dy": 1.57, "Ni": -0.82, "Si": -0.14}, "charges_of_unlike_sites_e": {"Ni1": -0.48, "Ni2": -0.99, "Si1": 0.08, "Si2": -0.09, "Si3": -0.3}, "mean_basin_volumes_Å3": {"Dy": 15.2, "Ni": 14.2, "Si": 15.0}}, "ground_state": {"method": "r²SCAN", "program": "our DFT code", "energy_above_hull_meV_per_atom": 0, "magnetic_order_without_4f_moments": "none"}, "run_times": {"this_property": ["Our DFT code, r²SCAN single point with Bader charges (20 atoms, 360 k-points): 33 s on 16 vCPUs (AMD EPYC)."]}}